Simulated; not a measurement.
{"formula": "MgCl2·4H2O", "space_group": "Pbcn", "property": "electric field gradients and quadrupole couplings", "method": {"name": "r²SCAN+rVV10", "program": "dft", "known_error": "In our tests on 74 crystals, 83 quadrupole couplings of various elements lay typically 10% from the measured ones, and within 25% four times in five, though small ones can be far off."}, "notes": ["The gradients are for atoms at rest. Vzz is the tensor's principal value of largest size. A coupling is the size of eQVzz/h, for the isotope's tabulated quadrupole moment Q (Stone, IAEA, INDC(NDS)-0833, 2021). A site's number counts its element's sites in the structure's order.", "Our tests had no ²H. Where water or a CH₃, NH₃ or NH₄ group turns, a measured coupling is an average, and can be far smaller.", "The remaining notes are on the crystal's structure and ground state.", "In a crystal of molecules, the gap in r²SCAN+rVV10 was typically 35 to 45% narrower than by G₀W₀ in our tests."], "structure": {"cell": {"a": 6.894, "b": 8.306, "c": 10.995}, "sites": [["Mg", "4c", 0, 0.1241, 0.25], ["O", "4c", 0, 0.3708, 0.25], ["O", "4c", 0, 0.8774, 0.25], ["O", "8d", 0.2136, 0.1244, 0.1217], ["H", "8d", 0.0712, 0.1938, 0.8046], ["H", "8d", 0.07, 0.4419, 0.3053], ["H", "8d", 0.2257, 0.2166, 0.0673], ["H", "8d", 0.2291, 0.0321, 0.0678], ["Cl", "8d", 0.235, 0.3762, 0.9104]], "relaxed_in": "r²SCAN+rVV10", "starting_structure": "a measured one from the Crystallography Open Database"}, "values": {"sites": {"Mg": {"Vzz_1e21_V_per_m2": 2.17, "asymmetry": 0.41, "isotope": "25Mg", "quadrupole_coupling_size_MHz": 10.4, "highest_NQR_line_MHz": 3.04}, "O1": {"Vzz_1e21_V_per_m2": -15.2, "asymmetry": 0.67, "isotope": "17O", "quadrupole_coupling_size_MHz": 9.44, "highest_NQR_line_MHz": 2.64}, "O2": {"Vzz_1e21_V_per_m2": -15.3, "asymmetry": 0.67, "isotope": "17O", "quadrupole_coupling_size_MHz": 9.46, "highest_NQR_line_MHz": 2.64}, "O3": {"Vzz_1e21_V_per_m2": -14.5, "asymmetry": 0.71, "isotope": "17O", "quadrupole_coupling_size_MHz": 8.96, "highest_NQR_line_MHz": 2.49}, "H1": {"Vzz_1e21_V_per_m2": 3.73, "asymmetry": 0.14, "isotope": "2H", "quadrupole_coupling_size_MHz": 0.258, "highest_NQR_line_MHz": 0.202}, "H2": {"Vzz_1e21_V_per_m2": 3.72, "asymmetry": 0.14, "isotope": "2H", "quadrupole_coupling_size_MHz": 0.257, "highest_NQR_line_MHz": 0.202}, "H3": {"Vzz_1e21_V_per_m2": 3.76, "asymmetry": 0.13, "isotope": "2H", "quadrupole_coupling_size_MHz": 0.26, "highest_NQR_line_MHz": 0.203}, "H4": {"Vzz_1e21_V_per_m2": 3.76, "asymmetry": 0.13, "isotope": "2H", "quadrupole_coupling_size_MHz": 0.26, "highest_NQR_line_MHz": 0.203}, "Cl": {"Vzz_1e21_V_per_m2": 2.2, "asymmetry": 0.71, "Vzz_axis": "at 38° to the line to its nearest atom, an H", "isotope": "35Cl", "quadrupole_coupling_size_MHz": 4.34, "highest_NQR_line_MHz": 2.34}}}, "ground_state": {"method": "r²SCAN+rVV10", "program": "dft", "energy_above_hull_meV_per_atom": 0, "magnetic_order": "none"}, "notes_on_the_results": {"notes": ["By Löwdin's projections, Cl's p orbital along the axis of Vzz holds 1.87 electrons, and the two across it 1.90 each on average. These counts move charge from anions to cations, so they compare only between sites with like neighbours, and to about 0.03 electron. In our tests an imbalance of under 0.2 electron followed the gradient poorly.", "The remaining notes are on the crystal's structure and ground state.", "Its volume ends 7% smaller than in the measured structure from which it began. The calculation leaves out thermal and zero-point expansion."]}, "run_times": {"this_property": ["r²SCAN+rVV10 single point with electric field gradients (60 atoms, 72 k-points): 12 s on 16 vCPUs (AMD EPYC).", "r²SCAN+rVV10 single point (60 atoms, 72 k-points): 22 s on 16 vCPUs (AMD EPYC).", "Together these used 9.1 vCPU-minutes."]}}